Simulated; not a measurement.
{"formula": "Ba2GeSe4", "space_group": "Ama2", "property": "refractive index and optical absorption", "method": {"name": "r²SCAN+rVV10 by independent particles, moved to HSE06's gap, without excitons, local fields, phonons or spin–orbit coupling", "program": "dft", "known_error": "In our tests on 54 crystals with direct gaps over 1.2 eV, it missed the refractive index measured below the gap by 3% on average, while Abbe numbers were about a quarter too high, and absorption near the edge was often only half the measured."}, "notes": ["The onsets share the error of HSE06's gap. In our tests on 150 semiconductors to which it gave 1 to 4 eV, HSE06 missed the measured gap by 0.3 eV on average, and was up to about 1 eV too narrow in ionic ones.", "Coordinates of k are in the reciprocal axes of the conventional cell.", "The remaining notes are on the crystal's structure and ground state.", "The gap in r²SCAN+rVV10 is typically 20 to 30% too narrow, by our tests."], "structure": {"cell": {"a": 10.622, "b": 10.914, "c": 7.735}, "sites": [["Ba", "4a", 0, 0, 0], ["Ba", "4b", 0.25, 0.1874, 0.4446], ["Ge", "4b", 0.25, 0.2773, 0.9634], ["Se", "4b", 0.25, 0.0847, 0.8208], ["Se", "4b", 0.25, 0.4247, 0.7375], ["Se", "8c", 0.0652, 0.2895, 0.1341]], "relaxed_in": "r²SCAN+rVV10", "starting_structure": "a calculated one from the Open Quantum Materials Database"}, "values": {"refractive_index_at_long_wavelengths": 2.34, "electronic_permittivity": 5.46, "refractive_index_at_589_nm": 2.49, "refractive_index_at_589_nm_by_polarisation": {"along a": 2.5, "along b": 2.44, "along c": 2.53}, "birefringence_at_long_wavelengths": 0.071, "birefringence_at_589_nm": 0.087, "abbe_number": 11, "onset_of_direct_absorption_at_1_per_μm_eV": 3.3, "onset_above_band_gap_eV": 0.56, "onset_of_direct_absorption_at_10_per_μm_eV": 3.46, "direct_absorption_at_589_nm_per_μm": 0, "efficiency_of_an_ideal_solar_cell_0.5_μm_thick_by_direct_absorption_percent": 2.0}, "ground_state": {"method": "r²SCAN+rVV10", "program": "dft", "energy_above_hull_meV_per_atom": 37, "magnetic_order": "none"}, "notes_on_the_results": {"notes": ["Every transition is moved up by 0.59 eV, which makes the least direct gap 2.91 eV, as in HSE06. The band gap in HSE06 is 2.74 eV, and without phonons nothing is absorbed between the two.", "The transition across r²SCAN+rVV10's least direct gap, at the zone-boundary point k = (0, 1, 0), is forbidden or nearly so: its Kane energy 2|p|²/m is under 0.01 eV. The first transition at that point whose mean Kane energy is 1 eV or more lies 0.82 eV higher.", "Direct absorption that is under 1 per μm, but can still matter in a thick piece, begins at the least direct gap of 2.91 eV.", "The polarisations' onsets lie close together: their spread, from where one reaches 1 per μm to where all do, is 0.01 eV.", "Up to 10 eV, the mean ε₂, smoothed by 0.1 eV, has peaks of 6.0 at 3.7 eV and 10 at 6.0 eV.", "Sunlight (AM1.5G) offers 3.6 mA/cm² above the band gap of 2.74 eV, of which a film 500 nm thick on a mirror, with no reflection at its front, absorbs 0.9 by direct transitions. With only the radiative loss of a perfect absorber with that gap, a film's efficiency would be 2.0%.", "Spin–orbit coupling, which is left out, narrows the band gap by 0.14 eV, but hardly changes the least direct one.", "The remaining notes are on the crystal's structure and ground state.", "The crystal lies 37 meV per atom above another structure of this formula, a measured one (COD 7222505) in space group P2_1/m."]}, "run_times": {"this_property": ["HSE06 single point (14 atoms, 32 k-points): 27 s on 16 vCPUs (Intel Xeon).", "r²SCAN+rVV10 single point with independent-particle optics (14 atoms, 48 k-points, 24-point k-mesh for the optics, 196 bands, k·p interpolation between the k-points): 2.0 min on 4 vCPUs (Intel Xeon).", "r²SCAN+rVV10 single point with independent-particle optics (14 atoms, 48 k-points, 1 k-point for the optics, 48 empty bands): 69 s on 4 vCPUs (Intel Xeon).", "Together these used 20 vCPU-minutes."]}}